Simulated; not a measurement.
{"formula": "LaRh2As2", "space_group": "C2/m", "property": "electric field gradients and quadrupole couplings", "method": {"name": "r²SCAN", "program": "dft", "known_error": "In our tests on 74 crystals, 83 quadrupole couplings of various elements lay typically 10% from the measured ones, and within 25% four times in five, though small ones can be far off."}, "notes": ["The gradients are for atoms at rest. Vzz is the tensor's principal value of largest size. A coupling is the size of eQVzz/h, for the isotope's tabulated quadrupole moment Q (Stone, IAEA, INDC(NDS)-0833, 2021)."], "caution": "Some of these results are doubtful; see the notes after them.", "values": {"sites": {"La": {"Vzz_1e21_V_per_m2": 10.3, "asymmetry": 0.43, "isotope": "139La", "quadrupole_coupling_size_MHz": 51.1, "highest_NQR_line_MHz": 10.7}, "Rh": {"Vzz_1e21_V_per_m2": 3.37, "asymmetry": 0.88}, "As": {"Vzz_1e21_V_per_m2": 14.8, "asymmetry": 0.23, "Vzz_axis": "along c", "isotope": "75As", "quadrupole_coupling_size_MHz": 112, "highest_NQR_line_MHz": 56.3}}}, "structure": {"cell": {"a": 5.731, "b": 6.764, "c": 5.702, "beta": 118.66}, "sites": [["La", "2a", 0, 0, 0], ["Rh", "4h", 0, 0.2142, 0.5], ["As", "4i", 0.3907, 0, 0.7104]], "relaxed_in": "r²SCAN", "starting_structure": "a calculated one from the Alexandria database"}, "ground_state": {"method": "r²SCAN", "program": "dft", "energy_above_hull_meV_per_atom": 60, "magnetic_order": "none"}, "notes_on_the_results": {"notes": ["By Löwdin's projections, As's p orbital along the axis of Vzz holds 1.05 electrons, and the two across it 1.24 each on average. These counts move charge from anions to cations, so they compare only between sites with like neighbours, and to about 0.03 electron. In our tests an imbalance of under 0.2 electron followed the gradient poorly.", "At La and Rh, a coarser mesh of k-points may change the gradient by up to a quarter, or by 0.04 × 10²¹ V/m² where it is small.", "Where the asymmetry is near 1, Vzz's sign and axis say little.", "The remaining notes are on the crystal's structure and ground state.", "The crystal lies 60 meV per atom above another structure of this formula, one from the Materials Project in space group P4/nmm."]}, "run_times": {"this_property": ["r²SCAN single point with electric field gradients, 2 runs (5 atoms): 9 s (2,156 k-points) and 34 s (4,032 k-points) on 16 vCPUs.", "r²SCAN single point (5 atoms, 1,089 k-points): 92 s on 4 vCPUs (Intel Xeon).", "Together these used 18 vCPU-minutes."]}}